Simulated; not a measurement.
{"formula": "K2Zn2AsP", "space_group": "P-6m2", "property": "band gap", "method": {"name": "HSE06, without phonons or spin–orbit coupling, but for the values that name the coupling", "program": "dft", "known_error": "In our tests on 150 semiconductors to which it gave 1 to 4 eV, HSE06 missed the measured gap by 0.3 eV on average, and was up to about 1 eV too narrow in ionic ones."}, "notes": ["In our tests on 16 gaps under 4 eV, HSE06 with the coupling was 0.2 eV narrower than measured on average, and it can be 1 eV narrower in an ionic crystal."], "values": {"band_gap_eV": 1.39, "gap_type": "direct", "valence_top_at": "Γ", "conduction_bottom_at": "Γ", "least_direct_gap_eV": 1.39, "band_gap_with_spin_orbit_eV": 1.3}, "structure": {"cell": {"a": 4.126, "c": 10.062}, "sites": [["K", "2g", 0, 0, 0.247], ["Zn", "1c", "1/3", "2/3", 0], ["Zn", "1f", "2/3", "1/3", 0.5], ["As", "1d", "1/3", "2/3", 0.5], ["P", "1e", "2/3", "1/3", 0]], "relaxed_in": "r²SCAN+rVV10", "starting_structure": "a calculated one from the Open Quantum Materials Database"}, "ground_state": {"method": "r²SCAN+rVV10", "program": "dft", "energy_above_hull_meV_per_atom": 7, "band_gap_eV": 1.02, "magnetic_order": "none"}, "notes_on_the_results": {"notes": ["The gap with spin–orbit coupling is HSE06's, less the 0.09 eV that the coupling takes from the gap in r²SCAN on this structure."]}, "run_times": {"this_property": ["HSE06 single point with band energies (6 atoms, 147 k-points, bands at 2 k-points): 39 s on 16 vCPUs (Intel Xeon).", "r²SCAN single point, 2 runs (6 atoms): 7 s (108 k-points) and 12 s (324 k-points) on 4 vCPUs (Intel Xeon).", "r²SCAN single point with band energies, 2 runs (6 atoms, 108 k-points): 7 s (bands at 3 k-points) and 12 s (bands at 48 k-points) on 4 vCPUs (Intel Xeon).", "r²SCAN+SOC single point with band energies (6 atoms, 108 k-points, with a search for the band edges over many further k-points): 16 s on 16 vCPUs (Intel Xeon).", "Together these used 17 vCPU-minutes.", "Of these, the runs added for a study of the band edges with spin–orbit coupling (methods run: r²SCAN, r²SCAN+SOC) used 6.8 vCPU-minutes.", "A calculation may also rest on runs that weren't added for it."]}}